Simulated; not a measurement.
{"material": "A free film of non-polar orthorhombic (Pbcn) Hf0.5Zr0.5O2 with (111) faces, 5 layers of cations thick, at its crystal's own lattice, with 2 × (O replaced by 2 F) on each face of the cell", "series": ["A free film of non-polar orthorhombic (Pbcn) Hf0.5Zr0.5O2 with (111) faces, 5 layers of cations thick, at its crystal's own lattice, with both faces ended alike. What changes is the ending.", "A free film of Hf0.5Zr0.5O2 with faces that come from the fluorite cube's {111}, 5 layers of cations thick, at its crystal's own lattice, with 2 × (O replaced by 2 F) on each face of the cell. What changes is the phase and its face.", "A free film of a compound in the phase non-polar orthorhombic (Pbcn) with (111) faces, 5 layers of cations thick, at its crystal's own lattice, with 2 × (O replaced by 2 F) on each face of the cell. What changes is the compound."], "method": "Plane-wave PAW DFT in VASP 6.6.1, with static nuclei and a 600 eV cutoff, on a neutral periodic film of Hf10Zr10O36F8 with 14 Å of vacuum and a dipole correction. It was cut from the crystal's r²SCAN+rVV10 structure (indexed on a cell of 4.949, 5.694 and 5.209 Å at 90.0°, 90.0° and 90.0°), with a face of 7.185 × 7.545 Å at 116.9°. Hf and Zr fill alternate planes, which cross the film. Energies are on a 1×2 k-mesh that is shifted off Γ. Levels are on a 2×2 one with Γ, which can miss a band's edge, and so are HSE06's energies, as differences from r²SCAN+rVV10's. One-shot HSE06 is HSE06's energy and levels on r²SCAN+rVV10's orbitals, without self-consistency. There is no vibrational energy, substrate or electrode. The learned potential PET-MAD, with an electrostatic term of ours, relaxed 1046 arrangements of a face on 1 cut of the crystal, with the inside held, and then 38 whole films. With its steps, r²SCAN+rVV10 relaxed 2 structures, and this is the lowest that keeps the phase. The others ended +0.25 eV from it. No larger cell was searched, and no other phase unless the film fell into it. Every atom was free, with no symmetry. The other functionals' values are single points on that structure and on its crystal's. By our own marks, a film keeps its phase if at most a twentieth of its middle layers' bonds break, as few are new, and as vectors they lie within 0.35 Å of the crystal's on average. A bond that moves by over 1.2 Å counts as broken.", "known_errors": ["We have no measured energy for this sort of ending.", "The crystals' ionisation energies in HSE06, one-shot or self-consistent, against 9 from photoemission on oxides and GaN: 7% off on average (our mark is 10%), and 3 are too large in size; the changes between them are 71% off (mark 50%), and 24 of 27 go the right way. This missed our marks.", "A search with twice the effort, from another seed, found a lower form, by over 0.02 J/m², in 3 of 34 films with an ending or moved ions that keep their phase. The largest gain was 0.09 J/m², or 8% of their mean surface energy.", "The records give the forms so found, but a film with no such start may have missed as much.", "In PBEsol, Quantum ESPRESSO's energies for each area differ from VASP's by 1.1% on average, in 82 of our bare films.", "On average over the 306 of our bare Hf0.5Zr0.5O2 films that had both, one-shot HSE06 differs from self-consistent HSE06 by 0.2% in the energy for each area, +0.05 eV (+0.6%) in the ionisation energy and +0.13 eV (+2.4%) in the gap."], "doubts": ["Some of these results are doubtful; see the notes after them."], "thickness_at_the_crystal's_density_nm": 1.52, "r²SCAN+rVV10_phase": "Of the 42 bonds that its middle has as cut, it has broken 0, and it has made 0 new. As vectors they lie 0.04 Å from the crystal's. The coordination there is 5.8. So it keeps its phase.", "energies": {"about": "The film's energy over that of its crystal and the gases, for the area of its two faces, so it's their mean. The cell takes up 8 HF and gives off 4 H2O, as free molecules at 0 K.", "surface_energy_J_per_m2": {"r²SCAN+rVV10": -0.11, "r²SCAN": -0.277, "PBEsol": -0.217, "LDA": -0.178, "one-shot HSE06": -0.268}, "the_compound's_usual_phase": "monoclinic (P2₁/c)", "the_film's_energy_over_that_phase's_crystal_and_the_gases_meV_per_cation": {"r²SCAN+rVV10": 98.8, "r²SCAN": 23.7, "PBEsol": 80.6, "LDA": 140.7, "one-shot HSE06": 1.4}, "its_own_crystal's_part_of_that_meV_per_cation": {"r²SCAN+rVV10": 131.9, "r²SCAN": 107.4, "PBEsol": 146.2, "LDA": 194.4, "one-shot HSE06": 82.2}, "coverage": "4.14 × (O replaced by 2 F) per nm²", "energy_of_the_change_from_the_bare_film_eV": {"for": "each (O replaced by 2 F)", "r²SCAN+rVV10": -2.6, "r²SCAN": -2.534, "PBEsol": -2.291, "LDA": -2.537, "one-shot HSE06": -2.348, "methods_agree_on_the_sign": "yes"}}, "r²SCAN+rVV10_stress": {"about": "The film's stress beyond its crystal's, as the mean of its two faces. It's positive where a face would shrink, and x is along the cell's first axis.", "surface_stress_N_per_m": {"xx": 0.76, "yy": 0.74, "xy": 0.0}}, "levels_eV": {"the_top's_vacuum_over_the_bottom's": {"r²SCAN+rVV10": 0.06, "r²SCAN": 0.06, "PBEsol": 0.06, "LDA": 0.05}, "about_the_edges": "Against the vacuum beside each face. The film's own edges are its last filled and first empty levels, wherever in the film they lie. The crystal's edges are those of the bulk, placed by the mean potential at the middle layers' cations, so they leave out surface states and confinement.", "the_film's_own_edges": {"r²SCAN+rVV10": {"top": {"ionisation_energy": 9.02, "electron_affinity": 3.96}, "bottom": {"ionisation_energy": 8.96, "electron_affinity": 3.9}, "gap": 5.06}, "one-shot HSE06": {"top": {"ionisation_energy": 9.78, "electron_affinity": 3.5}, "bottom": {"ionisation_energy": 9.71, "electron_affinity": 3.43}, "gap": 6.28}}, "the_crystal's_edges": {"r²SCAN+rVV10": {"top": {"ionisation_energy": 9.16, "electron_affinity": 3.98}, "bottom": {"ionisation_energy": 9.09, "electron_affinity": 3.91}, "gap": 5.18}, "one-shot HSE06": {"top": {"ionisation_energy": 9.91, "electron_affinity": 3.52}, "bottom": {"ionisation_energy": 9.84, "electron_affinity": 3.45}, "gap": 6.39}}, "change_in_the_crystal's_ionisation_energy_from_the_bare_film_as_the_faces'_mean": {"r²SCAN+rVV10": 1.39, "one-shot HSE06": 1.4, "methods_agree_on_the_sign": "yes"}}, "r²SCAN+rVV10_structure": {"about": "Coordinations are Hoppe's effective ones, with their weighted bond lengths. An anion's charge is Bader's, with its hydrogens'. A face's anions are those down to 1.2 Å under its outer layer of cations.", "space_group_within_0.05_A": "P1", "its_cut_leaves_two_like_faces": true, "the_crystal": {"coordination": 5.8, "bond_A": 2.089, "bader_charge_e": 2.68, "anions": ["8 O on 3 cations at 2.10 Å, -1.34 e"]}, "layers_of_cations_from_the_top": {"coordination": [5.4, 5.8, 5.8, 5.8, 5.3], "bond_A": [2.05, 2.089, 2.088, 2.089, 2.05], "bader_charge_e": [2.7, 2.68, 2.68, 2.68, 2.7]}, "spacings_between_them_A": [3.057, 3.042, 3.041, 3.054], "their_changes_from_the_crystal's_percent": [0.7, 0.2, 0.2, 0.6], "each_face's_anions_and_any_foreign_ones_inside": {"top": ["2 F on 1 cation at 1.90 Å, -0.68 e", "2 F on 2 cations at 2.12 Å, -0.76 e", "1 O on 2 cations at 1.97 Å, -1.25 e", "4 O on 3 cations at 2.10 Å, -1.34 e"], "bottom": ["2 F on 1 cation at 1.90 Å, -0.68 e", "2 F on 2 cations at 2.11 Å, -0.75 e", "1 O on 2 cations at 1.96 Å, -1.24 e", "5 O on 3 cations at 2.11 Å, -1.34 e"]}, "cell_A": [[7.185, 0.0, 0.0], [-3.409, 6.73, 0.0], [0.0, 0.0, 30.4]], "fractional_positions": {"F": "0.0793 0.8013 0.7701; 0.6964 0.8606 0.7527; 0.4538 0.0875 0.7384; 0.0960 0.1305 0.7286; 0.3262 0.1808 0.2717; 0.9666 0.2255 0.2600; 0.7268 0.4450 0.2433; 0.3449 0.5069 0.2299", "O": "0.9020 0.4260 0.7191; 0.4791 0.4755 0.7048; 0.3001 0.7095 0.6973; 0.8846 0.7704 0.6748; 0.7125 0.0727 0.6692; 0.3252 0.0955 0.6599; 0.1136 0.3640 0.6383; 0.7223 0.3894 0.6293; 0.5561 0.7028 0.6230; 0.1414 0.7547 0.6031; 0.9604 0.9909 0.5945; 0.5362 0.0436 0.5743; 0.3707 0.3532 0.5691; 0.9856 0.3828 0.5585; 0.7703 0.6456 0.5393; 0.3863 0.6711 0.5285; 0.2160 0.9855 0.5237; 0.7995 0.0370 0.5040; 0.6216 0.2716 0.4936; 0.1999 0.3261 0.4739; 0.0327 0.6361 0.4706; 0.6486 0.6640 0.4580; 0.4334 0.9269 0.4389; 0.0467 0.9533 0.4299; 0.8805 0.2693 0.4231; 0.4624 0.3189 0.4031; 0.2808 0.5541 0.3941; 0.8611 0.6113 0.3740; 0.6931 0.9175 0.3691; 0.3038 0.9474 0.3599; 0.0928 0.2121 0.3378; 0.7056 0.2363 0.3295; 0.5337 0.5446 0.3224; 0.1208 0.6011 0.3014; 0.9418 0.8340 0.2912; 0.5129 0.8925 0.2774", "Zr": "0.1509 0.8776 0.7107; 0.1499 0.3979 0.7019; 0.8145 0.1633 0.6055; 0.8206 0.6696 0.6053; 0.4797 0.4465 0.5052; 0.4759 0.9514 0.5051; 0.1356 0.7252 0.4075; 0.1400 0.2299 0.4033; 0.7906 0.0046 0.3048; 0.7968 0.5151 0.3032", "Hf": "0.6169 0.7880 0.6931; 0.6185 0.2967 0.6923; 0.2761 0.0728 0.5945; 0.2783 0.5751 0.5905; 0.9351 0.8565 0.4926; 0.9378 0.3511 0.4926; 0.5963 0.6344 0.3923; 0.6013 0.1396 0.3922; 0.2605 0.9088 0.2968; 0.2610 0.4260 0.2886"}}, "notes_on_the_results": {"doubts": ["The bare film that its change counts from is only metastable, 0.29 J/m² over one that has left the phase, in r²SCAN+rVV10."]}, "run_times": ["a crystal's r²SCAN+rVV10 relaxation in VASP, with steps from PET-MAD, 2 runs (12 atoms): 255 to 406 s each on 16 vCPUs (AMD EPYC).", "a search of the faces with the learned potential PET-MAD, 5 runs (60 to 64 atoms): 283 to 562 s each on 16 vCPUs (AMD EPYC, Intel Xeon).", "a film's r²SCAN+rVV10 relaxation in VASP, with steps from PET-MAD, 11 runs (60 to 64 atoms): 413 to 2,339 s each on 16 vCPUs (AMD EPYC, Intel Xeon).", "relaxations with the learned potential PET-MAD, 3 runs (60 to 64 atoms): 37 to 135 s each on 8 vCPUs (AMD EPYC, Intel Xeon).", "a film's single points in VASP, in r²SCAN+rVV10, r²SCAN, PBEsol and the LDA, with Bader's charges by critic2, 2 runs (60 to 64 atoms): 1,195 to 1,383 s each on 16 vCPUs (AMD EPYC, Intel Xeon).", "a film's one-shot HSE06 single point in VASP, after one in r²SCAN+rVV10 (64 atoms): 1,044 s on 32 vCPUs (AMD EPYC).", "a crystal's single points in VASP, in r²SCAN+rVV10, r²SCAN, PBEsol and the LDA, with Bader's charges by critic2 (12 atoms): 237 s on 8 vCPUs (AMD EPYC).", "a crystal's one-shot HSE06 single point in VASP, after one in r²SCAN+rVV10, 3 runs (12 atoms): 189 to 350 s each on 8 vCPUs (AMD EPYC).", "a crystal's single points in VASP, in r²SCAN+rVV10, r²SCAN, PBEsol and the LDA, with Bader's charges by critic2, 2 runs (12 atoms): 199 to 322 s each on 16 vCPUs (AMD EPYC, Intel Xeon).", "a film's one-shot HSE06 single point in VASP, after one in r²SCAN+rVV10 (60 atoms): 1,715 s on 16 vCPUs (AMD EPYC).", "a molecule's r²SCAN+rVV10 relaxation in VASP, and its single points in the other functionals, 2 runs (2 to 3 atoms): 457 to 496 s each on 16 vCPUs (AMD EPYC)."]}